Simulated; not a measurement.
{"formula": "Sr2Pt(OH)8", "space_group": "P2_1/c", "property": "point defect", "of": {"defect": "Yb on Sr's site"}, "method": {"name": "r²SCAN supercell at one k-point, searched from several starting structures in PBEsol, corrected for its size, and set against HSE06's band edges", "program": "VASP 6.6.1, with our DFT code for the band edges and the permittivity, and pydefect 0.10.1 for the correction", "known_error": "Levels of a 4f shell weren't checked against measurement, but in r²SCAN Eu's lay 1.1 and 2.9 eV nearer the valence band, in two crystals, than an empirical model of spectra puts them; formation energies were 0.5 eV off for Schottky and Frenkel pairs, nearly all in halides, and a like calculation of neutral oxygen vacancies was 0.8 eV off."}, "notes": ["Charges from +2 to −2 were calculated, in a supercell of 114 atoms whose images lie 10.0 Å apart. There, at one mean-value k-point, away from Γ, VASP relaxed 14 defect structures with PBEsol, and then, with r²SCAN, the best at each charge that the defect held. A relaxation stops, often at its first step in the second functional, once it is predicted to gain under 4 meV more in the first or 8 meV in the second, and that gain is counted. One that runs out of steps may have up to 50 meV left. The size correction (after Kumagai and Oba) uses a static permittivity of 6.8 to 9.0 by axis.", "The band edges are HSE06's, by our DFT code, 4.6 eV apart. Aligned by the mean electrostatic potential, HSE06's valence-band top lies 1.00 eV below r²SCAN's, and its conduction-band bottom 0.54 eV above r²SCAN's, whose gap is 3.03 eV with the supercell's settings. These values leave out spin–orbit coupling, which narrows the ground state's gap by 0.02 eV. Unless it is said below, a deep level stays put while those edges move, so its depth changes by that edge's shift.", "An electron that might trap itself beside it wasn't sought. Only the nearest neighbours are listed, so longer bonds may be left out.", "The remaining notes are on the crystal's structure and ground state.", "In our tests on compounds of Rh, Ir, Pd, Pt or Au with oxygen or a halogen, the gap in r²SCAN was typically 30 to 50% narrower than HSE06's, which may itself be too wide."], "caution": "Some of these results are doubtful; see the notes after them.", "values": {"stable_charges": null, "transition_levels": null, "formation_energy_with_fermi_level_at_valence_band_top_eV": null, "formation_energy_with_fermi_level_in_mid_gap_eV": null}, "structure": {"cell": {"a": 5.973, "b": 11.013, "c": 5.987, "beta": 113.07}, "sites": [["Sr", "4e", 0.2726, 0.1277, 0.6049], ["Pt", "2a", 0, 0, 0], ["O", "4e", 0.0173, 0.1691, 0.8747], ["O", "4e", 0.118, 0.5616, 0.2478], ["O", "4e", 0.3471, 0.0263, 0.2354], ["O", "4e", 0.4423, 0.7298, 0.4725], ["H", "4e", 0.1471, 0.6924, 0.734], ["H", "4e", 0.2398, 0.6253, 0.3354], ["H", "4e", 0.3643, 0.7396, 0.0751], ["H", "4e", 0.4106, 0.0872, 0.1586]], "relaxed_in": "r²SCAN", "starting_structure": "a calculated one from the Materials Project"}, "ground_state": {"method": "r²SCAN", "program": "our DFT code", "energy_above_hull_meV_per_atom": 0, "magnetic_order": "none"}, "notes_on_the_results": {"notes": ["The defect's levels aren't settled, since at a charge of +2, +1, −1 and −2 a run didn't finish or didn't settle.", "The study goes on without counting those runs of the defect, so none of the numbers below is settled. That leaves no calculated state at a charge of +2, +1, −1 and −2, though one there may be stable. It may lie far lower, so any formation energy below may be far too high, and any charge beyond those that were calculated is a guess. The states that are counted give no level in the gap.", "At a charge of 0, it has 8 O at 2.38 to 2.64 Å and 3 H at 2.59 to 2.94 Å, where Sr had 8 O at 2.49 to 2.75 Å and 3 H at 2.69 to 3.04 Å.", "Formation energy, not settled: 1.44 eV with the Fermi level in mid-gap (1.44 eV at the valence-band top and 1.44 eV at the conduction-band bottom), under the conditions of growth that favour the defect most, with chemical potentials, counted from the elements at 0 K, of −6.88 eV for Yb and −5.54 eV for Sr, in equilibrium with elemental Pt, solid Sr(OH)₂·8H₂O from the Materials Project, solid YbO(OH) from the Materials Project and solid Yb₂Pt₂O₇ (structure by analogy).", "At a charge of +2, +1, 0, −1 and −2 at least one starting structure didn't settle, or rearranged the whole cell, and is left out. Where Yb has a partly filled d or f shell, its levels are less sure, since r²SCAN misplaces such a shell. Spin–orbit coupling is left out, though it is strong in the f shell of Yb. Not every starting structure settled in the search for a distortion that traps a hole at a charge of 0, so a lower state at a charge of +1 may have been missed."]}, "run_times": {"this_property": ["Our DFT code, r²SCAN single point (38 atoms, 24 k-points): 15 s on 4 vCPUs (Intel Xeon).", "Our DFT code, HSE06 single point with band energies (38 atoms, 18 k-points, bands at 4 k-points): 2.6 min on 16 vCPUs (Intel Xeon).", "Our DFT code, r²SCAN single point with band energies (38 atoms, 60 k-points, bands at 4 k-points): 21 s on 16 vCPUs (Intel Xeon).", "Our DFT code, r²SCAN DFPT Γ-point phonons, permittivity and Born charges with their ground state (38 atoms, 24 k-points, further k-points of its own for the field's response): 82 s on 16 vCPUs (Intel Xeon).", "Its runs, timed or not, include those on the perfect crystal, and any on an element, but not those behind its hull of competing phases."]}}